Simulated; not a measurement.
{"formula": "MgF2", "space_group": "P4_2/mnm", "property": "point defect", "of": {"defect": "Ho on Mg's site"}, "method": {"name": "HSE06 supercell at one k-point, with the atoms held where r²SCAN left them after a search in PBEsol, and corrected for its size, with the 4f electrons of Ho held in the core, as many as Ho³⁺ has", "program": "VASP 6.6.1, with our DFT code for the band gap and the permittivities, and pydefect 0.10.1 for the correction", "known_error": "This sort of defect wasn't checked systematically, but donors' levels deeper than 0.1 eV were 0.3 eV from measured ones on average, and anion vacancies' 0.5 eV; any level at which the 4f shell of Ho gains or loses an electron is missing, and so is any charge that needs one."}, "notes": ["Charges from +1 to −1 were calculated, in a supercell of 78 atoms whose images lie 9.7 Å apart. There, at one mean-value k-point, away from Γ, VASP relaxed eleven defect structures with PBEsol, and then, with r²SCAN, the best at each charge that the defect held. A relaxation stops, often at its first step in the second functional, once it is predicted to gain under 4 meV more in the first or 8 meV in the second, and that gain is counted. One that runs out of steps may have up to 50 meV left. The size correction (after Kumagai and Oba) uses a static permittivity of 4.6 to 5.4 by axis.", "Only the nearest neighbours are listed, so longer bonds may be left out.", "The remaining notes are on the crystal's structure and ground state.", "The gap of a halide in r²SCAN is typically 25 to 35% too narrow, by our tests."], "caution": "Some of these results are doubtful; see the notes after them.", "values": {"host_band_gap_eV": 9.47, "stable_charges": [1, 0], "further_charges_may_be_stable": true, "transition_levels": [{"charges": "+1/0", "above_valence_band_eV": null, "below_conduction_band_eV": null}]}, "structure": {"cell": {"a": 4.622, "c": 3.046}, "sites": [["Mg", "2a", 0, 0, 0], ["F", "4f", 0.303, 0.303, 0]], "relaxed_in": "r²SCAN", "starting_structure": "a calculated one from the Materials Project"}, "ground_state": {"method": "r²SCAN", "program": "our DFT code", "energy_above_hull_meV_per_atom": 0, "magnetic_order": "none"}, "notes_on_the_results": {"notes": ["VASP then ran HSE06 on two of the defect's structures and on the perfect cell, with the atoms held. Those are the states that were stable in r²SCAN or might become so, and the hybrid hasn't tested any other charge. The valence-band top is the perfect cell's highest level, moved by r²SCAN's step from its k-point to the true top, and the gap of 9.5 eV is HSE06's by our DFT code.", "As the Fermi level rises through the gap, the defect's charge goes from +1 to 0. (+1/0) isn't settled: at a charge of 0, the study in r²SCAN, with self-interaction taken out, traps its electron, and the hybrid binds it less than that study does, and by under 0.6 eV if at all, on a structure from that study. It isn't known whether the defect can turn negative.", "Counting from the valence-band top, the study from r²SCAN's energies, in the same gap, has (+1/0) at 7.56 eV. That study's energy at a charge of 0 isn't plain r²SCAN's, whose self-interaction tends to spread a carrier. The trapped electron's energy is taken from its orbital, as calculated in the same structure without that carrier. Not all of that study's levels are settled.", "At a charge of +1, it has 6 F at 2.13 to 2.17 Å, where Mg had 6 F at 1.99 Å.", "With self-interaction taken out, the study in r²SCAN traps an electron 1.92 eV from the conduction-band bottom, at a charge of 0. Methods can differ by half an eV or more on such a carrier, even on one structure.", "The 4f electrons of Ho are held in the core, so any band edge, level or trapping that they would bring is left out. At a charge of −1 the extra electrons spread widely from each of the search's usual starting structures that settled in PBEsol, whose conduction band lies too low. So four distorted starting structures were relaxed again at a k-point where that band lies 0.75 eV higher. The lowest structure that kept those electrons localised was relaxed in r²SCAN at the usual k-point, and kept them there too.", "These further numbers aren't settled. A state at a charge of 0 isn't counted, since a carrier is bound less than in r²SCAN with its self-interaction taken out. If it is counted, then by HSE06's own states, at +1 and 0, (+1/0) lies 0.54 eV below the conduction-band bottom.", "No starting structure put a second electron into the first one's distortion, so a state with two may lie lower than any here, which would deepen its level or add one.", "HSE06 often makes so wide a gap too narrow, by a few tenths of an eV or, in the widest, by over 2 eV, so levels may lie further from one edge or both than is given, and one just inside the true gap may be missed.", "The remaining notes are on the crystal's structure and ground state.", "The crystal's relaxation began in space group Pnnm with 6 atoms in the primitive cell, and ended within 0.03 Å of the higher symmetry of space group P4_2/mnm."]}, "run_times": {"this_property": ["Our DFT code, r²SCAN single point (6 atoms, 128 k-points): 4 s on 4 vCPUs (AMD EPYC).", "Our DFT code, HSE06 single point with band energies (6 atoms, 108 k-points, bands at 2 k-points): 10 s on 16 vCPUs (AMD EPYC).", "Our DFT code, r²SCAN single point with band energies (6 atoms, 490 k-points, bands at 4 k-points): 8 s on 4 vCPUs (AMD EPYC).", "Our DFT code, r²SCAN DFPT Γ-point phonons, permittivity and Born charges with their ground state (6 atoms, 128 k-points, further k-points of its own for the field's response): 13 s on 4 vCPUs (AMD EPYC).", "pydefect, finite-size charge corrections, 18 runs: 2 to 3 s each on 4 vCPUs (AMD EPYC), summing to 42 s.", "Its runs, timed or not, include those on the perfect crystal, and the semilocal search for the defect's structures."]}}